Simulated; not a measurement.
{"formula": "TiNb2Mo", "space_group": "P4/mmm", "property": "electric field gradients and quadrupole couplings", "method": {"name": "r²SCAN", "program": "dft", "known_error": "In our tests on 74 crystals, none a known magnet or with a U, 83 quadrupole couplings lay typically 10% from the measured ones, but small ones can be far off, and in four salts with nearly degenerate d orbitals Fe's Mössbauer splittings were mostly 1.6 to 3 times too large."}, "notes": ["The gradients are those of the magnetic state, whose order, uneven filling of the orbitals or slight distortion can give a site a gradient or an asymmetry that the structure's symmetry forbids."], "caution": "Some of these results are doubtful; see the notes after them.", "values": {"sites": null}, "structure": {"cell": {"a": 3.219, "c": 6.609}, "sites": [["Ti", "1a", 0, 0, 0], ["Nb", "2h", 0.5, 0.5, 0.2631], ["Mo", "1b", 0, 0, 0.5]], "relaxed_in": "r²SCAN", "starting_structure": "a calculated one from the Alexandria database"}, "ground_state": {"method": "r²SCAN", "program": "dft", "energy_above_hull_meV_per_atom": 42, "magnetic_order": "antiferromagnetic", "kind_of_order_is_decided_in_this_method": false}, "notes_on_the_results": {"notes": ["The gradients are for atoms at rest. Vzz is the tensor's principal value of largest size, in 10²¹ V/m², and η its asymmetry. C_Q is the size of eQVzz/h, for ⁹³Nb, which has spin 9/2 and Q = −320 mb (Stone, IAEA, INDC(NDS)-0833, 2021). None is given as a value, since a gradient at Nb didn't settle.", "The gradient at Nb didn't settle, since its Vzz of about +0.08 changes by 0.04 on a coarser mesh of k-points.", "Vzz at other sites: Ti +0.80, Mo −1.26.", "At another element's site that isn't called unsure, a coarser mesh of k-points may change the gradient by up to a quarter, or by 0.04 × 10²¹ V/m² where it is small.", "The remaining notes are on the crystal's structure and ground state.", "Another structure of this formula, one from Alexandria in space group Immm, lies 26 meV per atom below the crystal.", "The magnetic order is undecided, since the lowest states are too close to rank with confidence. DFT often gives a metal weak moments that the real one lacks, so this one's may not be real."]}, "run_times": {"this_property": ["r²SCAN single point with electric field gradients, 2 runs (8 atoms, spin-polarised): 34 s (3,087 k-points) and 38 s (1,600 k-points) on 16 vCPUs (Intel Xeon)."]}}